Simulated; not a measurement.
{"formula": "Ti2ZnGa", "space_group": "P4/mmm", "property": "magnetic moments under pressure", "method": {"name": "r²SCAN, from cells of slightly less and more volume with the shape and atoms relaxed, at 0 K", "program": "dft", "known_error": "In our tests of r²SCAN on three strongly magnetic metals, the net moment's fall with pressure was within 12% of the measured one in two of them, but three times too small in YFe₂, and in 29 crystals whose d ln m/d ln V was 1 or more, another meta-GGA found no magnetic order in half, and typically differed by a factor of two in the rest."}, "notes": ["The remaining notes are on the crystal's structure and ground state.", "r²SCAN can give a metal moments that are too large, or that the real one lacks, and can choose the wrong order."], "structure": {"cell": {"a": 3.927, "c": 4.031}, "sites": [["Ti", "2e", 0, 0.5, 0.5], ["Zn", "1a", 0, 0, 0], ["Ga", "1c", 0.5, 0.5, 0]], "relaxed_in": "r²SCAN", "starting_structure": "a calculated one from the Open Quantum Materials Database"}, "values": {"log_moment_slope_with_log_volume": 0.73, "hydrostatic_bulk_modulus_GPa": 118}, "ground_state": {"method": "r²SCAN", "program": "dft", "energy_above_hull_meV_per_atom": 11, "magnetic_order": "antiferromagnetic"}, "notes_on_the_results": {"notes": ["With 2% less and more volume (steps of 0.02 in ln V), and the shape and atoms relaxed, in the same magnetic order, the pressure changes by +2.46 and −2.26 GPa, which is a bulk modulus of 118 GPa. Each 1% of volume changes a by 0.34% and c by 0.33%.", "The integral of the spin density's size, which is 0.57 μB per atom, changes by −1.43% when squeezed and by +1.50% when stretched, so d ln m/d ln V is 0.73."]}, "run_times": {"this_property": ["r²SCAN relaxation in a fixed cell, 7 runs (8 atoms, 726 k-points, spin-polarised, 1 step): 9 to 16 s each on 16 vCPUs (AMD EPYC), summing to 82 s."]}}